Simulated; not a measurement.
{"formula": "Tl4Ni7(PO4)6", "space_group": "Cm", "property": "band gap", "method": {"name": "HSE06, without phonons or spin–orbit coupling, but for the values that name the coupling", "program": "dft", "known_error": "In our tests on 44 magnetic insulators of 3d metals, HSE06 missed the measured gap, mostly an edge of absorption, by 0.7 eV on average, and was usually too wide."}, "notes": ["Whether the gap is direct is judged in the zone of the magnetic cell, which is twice as large as the crystal's primitive cell and folds its bands.", "Excitations within a partly filled d shell can absorb light far below this gap.", "That is with the moments along c, and is only an estimate, since a magnet's band edges may be other states in the two methods.", "The remaining notes are on the crystal's structure and ground state.", "r²SCAN+U can choose the wrong magnetic order, or give one to a crystal that really has none."], "caution": "The crystal's structure or ground state is in some doubt; see the notes after the results.", "values": {"band_gap_eV": 4.24, "gap_type": "indirect", "least_direct_gap_eV": 4.29, "band_gap_with_spin_orbit_eV": 4.13, "sizes_of_the_largest_moments_within_atomic_spheres_μB": {"Ni": 1.74}}, "structure": {"cell": {"a": 10.744, "b": 14.313, "c": 6.699, "beta": 103.48}, "sites": [["Tl", "2a", 0, 0, 0], ["Tl", "2a", 0.3855, 0, 0.0252], ["Tl", "4b", 0.1794, 0.3856, 0.9708], ["Ni", "2a", 0.3015, 0, 0.5042], ["Ni", "4b", 0.1275, 0.1897, 0.6783], ["Ni", "4b", 0.298, 0.3797, 0.4945], ["Ni", "4b", 0.4666, 0.1965, 0.3186], ["P", "2a", 0.6009, 0, 0.4962], ["P", "2a", 0.9956, 0, 0.4927], ["P", "4b", 0.209, 0.1924, 0.23], ["P", "4b", 0.3841, 0.2004, 0.7706], ["O", "2a", 0.1105, 0, 0.4008], ["O", "2a", 0.4946, 0, 0.6082], ["O", "2a", 0.7382, 0, 0.6413], ["O", "2a", 0.8646, 0, 0.3329], ["O", "4b", 0.1015, 0.4094, 0.3664], ["O", "4b", 0.1068, 0.2032, 0.357], ["O", "4b", 0.1494, 0.1831, 0.0022], ["O", "4b", 0.2875, 0.2841, 0.7182], ["O", "4b", 0.295, 0.1141, 0.7026], ["O", "4b", 0.3024, 0.2797, 0.2778], ["O", "4b", 0.3039, 0.1102, 0.3018], ["O", "4b", 0.4469, 0.1924, 0.9975], ["O", "4b", 0.4868, 0.21, 0.6428], ["O", "4b", 0.4905, 0.4109, 0.6248]], "relaxed_in": "r²SCAN+U (U = 2.4 eV on Ni)", "starting_structure": "a measured one from the Crystallography Open Database"}, "ground_state": {"method": "r²SCAN+U", "program": "dft", "energy_above_hull_meV_per_atom": 5, "band_gap_eV": 3.45, "band_gap_with_spin_orbit_eV": 3.33, "magnetic_order": "antiferromagnetic"}, "notes_on_the_results": {"notes": ["The gap with spin–orbit coupling is HSE06's, less the 0.11 eV that the coupling takes from the gap in r²SCAN+U on this structure.", "The remaining notes are on the crystal's structure and ground state.", "The ground state's band edges weren't searched for again with spin–orbit coupling, so its gap with that may be too wide."]}, "run_times": {"this_property": ["HSE06 single point with band energies (82 atoms, 6 k-points, bands at 3 k-points, spin-polarised): 3.4 min on 32 vCPUs (AMD EPYC)."]}}